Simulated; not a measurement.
{"formula": "SrCaS6", "space_group": "C2", "property": "Seebeck coefficient against doping and temperature", "of": {"carriers": "holes"}, "method": {"name": "Boltzmann equation at a constant relaxation time, on HSE06's bands with spin–orbit coupling, as our own script fitted them to its levels and r²SCAN's", "program": "The DFT code and BoltzTraP2 26.3.1", "known_error": "In our only tests with gaps over 1 eV in r²SCAN, on three oxides and TiCoSb, whose gaps reach 2.2 eV, it fell short of all 14 measured coefficients, typically by a third."}, "notes": ["BoltzTraP2 interpolated the bands from 210 k-points that symmetry leaves distinct, and misses further points near the edges by about 1 meV.", "Each mass is that of one parabolic band with as many holes and the same conductivity or Seebeck coefficient.", "The values without an axis are for grains of all orientations side by side. In so low a symmetry the axes are the conductivity's principal ones, which are found anew at each doping and temperature.", "While one sign of carrier conducts, the coefficient depends on how the relaxation time changes with energy, and not on its length. The second set of values has scattering in proportion to the density of states, which in doped crystals missed measurements by more, nearly always falling short, and sometimes had the wrong sign.", "The highest power factor is sought among the dopings of 10¹⁷ to 10²¹ per cm³ that give the coefficient the carriers' own sign, and leave the Fermi level within 0.5 eV of the gap.", "Doping only moves the Fermi level in the static crystal's bands, which is crude at 10²¹ per cm³. Phonon drag and polarons are left out, and whether the crystal can be so doped or so heated isn't calculated.", "The remaining notes are on the crystal's structure and ground state.", "The gap in r²SCAN is typically 20 to 30% too narrow, by our tests."], "structure": {"cell": {"a": 7.881, "b": 7.075, "c": 6.838, "beta": 90.7}, "sites": [["Sr", "2a", 0, 0, 0], ["Ca", "2b", 0, 0.495, 0.5], ["S", "2a", 0, 0.456, 0], ["S", "2b", 0, 0.9697, 0.5], ["S", "4c", 0.1583, 0.6331, 0.8441], ["S", "4c", 0.1751, 0.1493, 0.6342]], "relaxed_in": "r²SCAN", "starting_structure": "a calculated one from the Open Quantum Materials Database"}, "values": {"net_doping_per_cm3": [1e+18, 1e+19, 1e+20, 1e+21], "seebeck_coefficient_microvolt_per_K": {"300 K": [460, 266, 101, 26], "600 K": [552, 355, 171, 52], "900 K": [607, 410, 219, 76]}, "seebeck_coefficient_with_scattering_by_density_of_states_microvolt_per_K": {"300 K": [407, 217, 67, 8], "600 K": [498, 302, 124, 18], "900 K": [550, 353, 165, 30]}, "seebeck_coefficient_by_axis_microvolt_per_K": {"best conducting": {"300 K": [459, 265, 100, 26], "600 K": [551, 354, 170, 51], "900 K": [605, 408, 218, 75]}, "second": {"300 K": [461, 267, 102, 27], "600 K": [554, 357, 173, 54], "900 K": [610, 413, 223, 80]}, "third": {"300 K": [459, 265, 101, 25], "600 K": [551, 354, 170, 50], "900 K": [606, 409, 218, 72]}}, "conductivity_over_relaxation_time_1e18_per_ohm_m_s": {"300 K": [0.036, 0.36, 3.4, 26], "600 K": [0.034, 0.34, 3.3, 26], "900 K": [0.032, 0.32, 3.1, 25]}, "conductivity_over_relaxation_time_by_axis_1e18_per_ohm_m_s": {"best conducting": {"300 K": [0.046, 0.45, 4.3, 32], "600 K": [0.043, 0.43, 4.1, 32], "900 K": [0.04, 0.4, 3.9, 31]}, "second": {"300 K": [0.032, 0.32, 3.1, 25], "600 K": [0.03, 0.3, 3.0, 25], "900 K": [0.029, 0.29, 2.8, 24]}, "third": {"300 K": [0.03, 0.3, 2.9, 22], "600 K": [0.028, 0.28, 2.7, 21], "900 K": [0.027, 0.27, 2.6, 21]}}, "fermi_level_below_the_valence_band_top_eV": {"300 K": [-0.07, -0.01, 0.09, 0.4], "600 K": [-0.2, -0.08, 0.07, 0.39], "900 K": [-0.36, -0.17, 0.03, 0.38]}, "conductivity_mass_in_electron_masses": {"300 K": [0.79, 0.79, 0.83, 1.1], "600 K": [0.83, 0.83, 0.86, 1.1], "900 K": [0.88, 0.89, 0.91, 1.1]}, "seebeck_mass_in_electron_masses": {"300 K": [0.77, 0.77, 0.79, 0.86], "600 K": [0.79, 0.79, 0.8, 0.88], "900 K": [0.8, 0.81, 0.81, 0.87]}, "highest_power_factor_over_relaxation_time_1e10_W_per_m_K2_s": {"300 K": 3.6, "600 K": 9.8, "900 K": 17}, "doping_at_that_power_factor_per_cm3": {"300 K": 6e+19, "600 K": 2e+20, "900 K": 3e+20}, "seebeck_coefficient_at_that_power_factor_microvolt_per_K": {"300 K": 131, "600 K": 137, "900 K": 140}, "gap_of_these_bands_eV": 2.04}, "ground_state": {"method": "r²SCAN", "program": "dft", "energy_above_hull_meV_per_atom": 66, "magnetic_order": "none"}, "notes_on_the_results": {"notes": ["The bands are r²SCAN's, corrected by a fit to HSE06's own levels at 53 k-points. Near the edges the fit misses a point that is left out of it by about 3 meV, on average.", "The bands have a gap of 2.04 eV, against a gap of 1.29 eV in r²SCAN with spin–orbit coupling.", "Within 0.3 eV of their top, the valence bands have maxima at the zone-boundary point k = (1, 0, 0) (one valley). Here k is in the reciprocal axes of the conventional cell. Valleys with a barrier of under 15 meV between them count as one."]}, "run_times": {"this_property": ["r²SCAN+SOC single point with band energies, 5 runs (8 atoms, 60 k-points): from 6 s (bands at 13 k-points) to 28 s (bands at 146 k-points) on 16 vCPUs, summing to 62 s.", "Gaussian-process model of a hybrid's correction to the bands, 3 runs: 2 s each on 4 vCPUs (AMD EPYC), summing to 6 s.", "HSE06+SOC single point with band energies, 2 runs (8 atoms, 45 k-points, light settings): 53 s (bands at 21 k-points) and 1.8 min (bands at 17 k-points) on 16 vCPUs.", "BoltzTraP2, band interpolation and Boltzmann transport (8 atoms, 10 bands, 210 irreducible k-points): 7 s on 4 vCPUs (AMD EPYC).", "BoltzTraP2, band interpolation and search for valleys (8 atoms, 10 bands, 210 irreducible k-points): 3 s on 4 vCPUs (AMD EPYC).", "Together these used 60 vCPU-minutes."]}}